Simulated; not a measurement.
{"formula": "VSb(PO4)2", "space_group": "P2_1/m", "property": "orbital make-up of the electronic states", "method": {"name": "r²SCAN+U (U = 1 eV on V), with Löwdin's projections of the states", "program": "our DFT code", "known_error": "In our tests on eleven compounds of Cr to Ni, VASP's U, which acts on other orbitals than our DFT code's, gave the d states 1 to 9 points more of the valence edge, in one made the lowest empty state another band's, and moved the d states' centre up by up to 0.4 eV and the anion's p down by up to 0.6 in the five where those were compared, while another choice of orbitals often changes a share by 10 to 60% of itself."}, "notes": ["Our DFT code projects the states on free atoms' orbitals, made orthogonal by Löwdin's method, and our own script averages over energy, so counts and shares are approximate.", "A shell's centre is the mean energy of the middle 80% of its filled states, over all its element's atoms, and its marks are the means around their 10% and 90% points. Its count includes its share of the bonds, so a formally empty shell has one too.", "What a shell has below the lowest energy that is counted, as in the 2s bands of N, O and F, is left out, so its count can be short.", "Energies are from the valence-band top, and states are counted down to −12 eV, or −17 for Sb 5s. A shell may have gaps between its marks, so its centre is a mean and needn't be a level. Weight in a distant band can pull a mark far out, and the centre too.", "The U lowers the filled states of the shell that it acts on and raises the empty ones, so these figures depend on its size.", "The shares of the highest filled and the lowest empty state are means over any states that are degenerate with them. Those within 0.3 eV can differ, since a flatter band nearby can outweigh that state.", "The rest of the states lies in shells that aren't named, such as most elements' outer s, or in no orbital, as between the atoms. Most metals' empty p shells aren't projected on, so their neighbours' counts and shares take in part of that weight.", "These states are calculated without spin–orbit coupling, which would split Sb 5p.", "The remaining notes are on the crystal's structure and ground state.", "In our tests on oxides, the gap in r²SCAN with a U missed measured ones by 0.5 eV on average, and was about as often too wide as too narrow.", "r²SCAN+U can choose the wrong magnetic order, or give one to a crystal that really has none."], "caution": "The crystal's structure or ground state is in some doubt; see the notes after the results.", "values": {"filled_shells": {"V 3d": {"electrons_per_atom": 3.1, "centre_eV": -2.14, "lower_mark_eV": -6.7, "upper_mark_eV": 0.0}, "Sb 5s": {"electrons_per_atom": 1.7, "centre_eV": -6.68, "lower_mark_eV": -11.1, "upper_mark_eV": -1.4}, "Sb 5p": {"electrons_per_atom": 1.3, "centre_eV": -5.5, "lower_mark_eV": -8.8, "upper_mark_eV": -1.7}, "P 3p": {"electrons_per_atom": 1.0, "centre_eV": -6.53, "lower_mark_eV": -8.0, "upper_mark_eV": -3.6}, "O 2p": {"electrons_per_atom": 5.0, "centre_eV": -4.4, "lower_mark_eV": -8.1, "upper_mark_eV": -2.0}}, "shares_within_0.3_eV_of_the_valence_band_top_percent": {"V 3d": 72, "O 2p": 23, "P 3p": 1, "Sb 5s": 1, "Sb 5p": 1, "the rest": 2}, "shares_within_0.3_eV_of_the_conduction_band_bottom_percent": {"V 3d": 82, "O 2p": 13, "Sb 5p": 2, "P 3p": 1, "the rest": 3}, "shares_of_the_highest_filled_state_percent": {"V 3d": 72, "O 2p": 25, "P 3p": 1, "the rest": 2}, "shares_of_the_lowest_empty_state_percent": {"V 3d": 82, "O 2p": 10, "Sb 5p": 3, "P 3p": 2, "the rest": 3}}, "structure": {"cell": {"a": 4.904, "b": 5.867, "c": 11.098, "beta": 102.43}, "sites": [["V", "2e", 0.0508, 0.25, 0.3063], ["Sb", "2e", 0.4999, 0.25, 0.7821], ["P", "2e", 0.5435, 0.25, 0.1244], ["P", "2e", 0.8989, 0.25, 0.5759], ["O", "2e", 0.2198, 0.25, 0.6199], ["O", "2e", 0.2688, 0.25, 0.1653], ["O", "2e", 0.5213, 0.25, 0.9886], ["O", "2e", 0.8221, 0.25, 0.4373], ["O", "4f", 0.2217, 0.5394, 0.3672], ["O", "4f", 0.2643, 0.5489, 0.8085]], "relaxed_in": "r²SCAN+U (U = 1 eV on V)", "starting_structure": "a calculated one from the Materials Project"}, "ground_state": {"method": "r²SCAN+U", "program": "our DFT code", "energy_above_hull_meV_per_atom": 79, "magnetic_order": "antiferromagnetic"}, "notes_on_the_results": {"notes": ["The remaining notes are on the crystal's structure and ground state.", "The electrons with a U may settle in several states, and this is the lowest that a search found in this cell."]}, "run_times": {"this_property": ["Our DFT code, r²SCAN+U single point with density of states (24 atoms, 90 k-points, 600-point k-mesh for the density of states, spin-polarised): 3.2 min on 16 vCPUs (AMD EPYC)."]}}